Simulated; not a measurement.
{"formula": "Lu5Mg24", "space_group": "I-43m", "property": "plasma frequency and Fermi velocity", "method": {"name": "r²SCAN", "program": "The DFT code and BoltzTraP2 26.3.1", "known_error": "In our tests on 28 metals, its plasma frequencies missed the measured ones by 13% in the median and were mostly too high, most of all in the magnets Fe and FeSn, at 1.7 and 2.6 times the measured."}, "notes": ["BoltzTraP2 interpolated the bands from 220 irreducible k-points. The sums over the Fermi surface are at 300 K, without spin–orbit coupling. The plasma frequency is Drude's, unscreened. All electrons are taken to have one mean free path λ, which isn't calculated. Correlations that make electrons heavier are left out."], "structure": {"cell": {"a": 11.127}, "sites": [["Lu", "2a", 0, 0, 0], ["Lu", "8c", 0.1853, 0.1853, 0.1853], ["Mg", "24g", 0.0903, 0.0903, 0.7193], ["Mg", "24g", 0.1438, 0.1438, 0.4661]], "relaxed_in": "r²SCAN", "starting_structure": "a calculated one from the Materials Project"}, "values": {"plasma_frequency_eV": 3.04, "rms_fermi_velocity_1e5_m_per_s": 3.55, "resistivity_times_mean_free_path_1e-16_ohm_m2": 22.1}, "ground_state": {"method": "r²SCAN", "program": "dft", "energy_above_hull_meV_per_atom": 0, "magnetic_order": "none"}, "notes_on_the_results": {"notes": ["On their own k-mesh, these sums have 0.67 states per eV and atom at the Fermi level."]}, "run_times": {"this_property": ["r²SCAN single point with band energies, 9 runs (29 atoms, 4×4×4 k-mesh): from 15 s (bands at 10 k-points) to 7.1 min (bands at 320 k-points) on 16 vCPUs, summing to 18 min.", "BoltzTraP2, band interpolation and Boltzmann transport, 5 runs (29 atoms, 16 bands): from 3 s (10 irreducible k-points) to 6 s (220 irreducible k-points) on 4 vCPUs (AMD EPYC), summing to 20 s.", "Together these used 4.9 vCPU-hours."]}}